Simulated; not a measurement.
{"formula": "W2C", "space_group": "Pnnm", "property": "surface energy and work function", "of": {"face": "(0 1 0)", "termination": "W, with C at 0.84 Å beneath it as cut"}, "method": {"name": "r²SCAN on a slab", "program": "dft", "known_error": "In our r²SCAN tests, work functions were 0.2 eV too low on average and up to 0.7 (37 faces of 16 crystals), and five elements' mean surface energies within 21% of measurement; compounds' are untested."}, "notes": ["The surface stress is rough: in our test on one face of a metal, it went from 0.8 to 1.9 N/m with the mesh and the thickness.", "The cut breaks 56.6 W–W (2.95 to 3.04 Å) and 14.1 W–C (2.12 Å) bonds per nm², for the two new faces together.", "The slab is bare and stoichiometric. A learned potential (PET-OMat) chose its cut and starting positions, from which r²SCAN relaxed it. A reconstruction may have been missed, and no other thickness was tried.", "The values leave out spin–orbit coupling."], "caution": "The crystal's structure or ground state is in some doubt; see the notes after the results.", "structure": {"cell": {"a": 4.682, "b": 5.272, "c": 3.021}, "sites": [["W", "4g", 0.2405, 0.3414, 0], ["C", "2a", 0, 0, 0]], "relaxed_in": "r²SCAN", "starting_structure": "a calculated one from the Open Quantum Materials Database", "slab": {"atoms": 18, "thickness_A": 15.8, "surface_cell": {"a": 3.02, "b": 4.68, "gamma": 90.0}}}, "values": {"surface_energy_J_per_m2": 3.38, "work_function_eV": 4.12, "tensile_surface_stress_averaged_over_directions_N_per_m": 2.3, "outer_atoms_move_out_from_slab_middle_A": {"W": -0.25}}, "measured": ["Measured on W2C (phase not stated): work function 3.8 eV.", "Measured on W2C (phase not stated): work function 4.58 eV (thermionic emission).", "Measured on W2C (phase not stated): work function 4.58 eV (Richardson value, A = 190 A/cm2K2, thermionic emission)."], "ground_state": {"method": "r²SCAN", "program": "dft", "energy_above_hull_meV_per_atom": 116, "magnetic_order": "none"}, "notes_on_the_results": {"notes": ["The remaining notes are on the crystal's structure and ground state.", "Another structure of this formula, one from the Materials Project in space group Pbcn, lies 6 meV per atom below the crystal."]}, "run_times": {"this_property": ["The learned potential PET-OMat, first guess at the structure, which DFT may not use (6 atoms): 7 s on 4 vCPUs (Intel Xeon).", "The learned potential PET-OMat, screening and relaxations of candidate slabs, 3 runs (at most 112 atoms): from 33 s (1 face) to 4.2 min (14 faces) on 16 vCPUs (AMD EPYC), summing to 5.5 min.", "r²SCAN relaxation in a fixed cell, 4 runs (cell with vacuum): from 20 s (18 atoms, 96 k-points, 6 steps) to 37 s (36 atoms, 36 k-points, 8 steps) on 16 vCPUs (AMD EPYC), summing to 1.9 min.", "r²SCAN single point, 8 runs: from 8 s (6 atoms, 2,808 k-points) to 37 s (36 atoms, 81 k-points, cell with vacuum) on 16 vCPUs (AMD EPYC), summing to 2.7 min.", "Together these used 2.7 vCPU-hours.", "These runs were for 4 cuts of its faces together."]}}